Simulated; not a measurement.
{"formula": "Mg2HgS3", "space_group": "Fdd2", "property": "point defect", "of": {"defect": "Al on Mg's site", "site": ["Mg", "8a", 0, 0, 0]}, "method": {"name": "HSE06 supercell at one k-point, with the atoms held where r²SCAN left them after a search in PBEsol, and corrected for its size", "program": "VASP 6.6.1, with our DFT code for the band gap and the permittivities, and pydefect 0.10.1 for the correction"}, "notes": ["Charges from +1 to −1 were calculated, in a supercell of 72 atoms whose images lie 11.5 Å apart. There, at one mean-value k-point, away from Γ, VASP relaxed twelve defect structures with PBEsol, and then, with r²SCAN, the best at each charge that the defect held. A relaxation stops, often at its first step in the second functional, once it is predicted to gain under 4 meV more in the first or 8 meV in the second, and that gain is counted. One that runs out of steps may have up to 50 meV left. The size correction (after Kumagai and Oba) uses a static permittivity of 9.1 to 9.9 by axis. Of three sites it is on the one that is lowest at a charge of +1, by 0.03 and 0.08 eV in PBEsol. Its other charges were started only there, and on another site its levels may differ.", "VASP then ran HSE06 on three of the defect's structures and on the perfect cell, with the atoms held. Those are the states that were stable in r²SCAN or might become so, and the hybrid hasn't tested any other charge. The valence-band top is the perfect cell's highest level, moved by r²SCAN's step from its k-point to the true top, and the gap of 2.7 eV is HSE06's by our DFT code. These values leave out spin–orbit coupling, which hardly changes the ground state's gap.", "Only the nearest neighbours are listed, so longer bonds may be left out.", "The remaining notes are on the crystal's structure and ground state.", "The gap in r²SCAN is typically 20 to 30% too narrow, by our tests."], "caution": "Some of these results are doubtful; see the notes after them.", "values": {"host_band_gap_eV": 2.75, "stable_charges": [1, 0], "further_charges_may_be_stable": true, "transition_levels": [{"charges": "+1/0", "above_valence_band_eV": 2.7, "below_conduction_band_eV": 0.04, "kind": "shallow donor"}]}, "structure": {"cell": {"a": 8.116, "b": 24.353, "c": 11.504}, "sites": [["Mg", "8a", 0, 0, 0], ["Mg", "8a", 0, 0, 0.4986], ["Mg", "16b", 0.0015, 0.1657, 0.4978], ["Hg", "16b", 0.0004, 0.3312, 0.4989], ["S", "16b", 0, 0.2455, 0.3684], ["S", "16b", 0.0102, 0.0811, 0.875], ["S", "16b", 0.0092, 0.4173, 0.8775]], "relaxed_in": "r²SCAN", "starting_structure": "a calculated one from the Alexandria database"}, "ground_state": {"method": "r²SCAN", "program": "our DFT code", "energy_above_hull_meV_per_atom": 34, "magnetic_order": "none"}, "notes_on_the_results": {"notes": ["As the Fermi level rises through the gap, the defect's charge goes from +1 to 0. (+1/0) is shallow: no deeper state of its electron was found, and a hydrogen-like model with a calculated band mass of 0.27 free-electron masses binds it by roughly 0.042 eV. No negative state was found to be stable in the gap (but no starting structure put a second electron into the first one's distortion).", "Counting from the valence-band top, the study from r²SCAN's energies, in the same gap, has (+1/0) at 2.69 eV. That study's energy at a charge of 0 isn't plain r²SCAN's, whose self-interaction tends to spread a carrier. The trapped electron's energy is taken from its orbital, as calculated in the same structure without that carrier. Not all of that study's levels are settled.", "At a charge of +1, it has 4 S at 2.28 Å, where Mg had 4 S at 2.44 Å.", "At a charge of −1 the extra electrons spread widely from each of the search's usual starting structures that settled in PBEsol, whose conduction band lies too low. So three distorted starting structures were relaxed again at a k-point where that band lies 0.36 eV higher. The lowest structure that kept those electrons localised was relaxed in r²SCAN at the usual k-point, and kept them there too.", "A shallow level's depth isn't the hybrid's own, since the model takes its mass and permittivity from the study in r²SCAN. HSE06 often makes so wide a gap too narrow, by a few tenths of an eV or, in the widest, by over 2 eV, so levels may lie further from one edge or both than is given, and one just inside the true gap may be missed."], "on_the_method": {"known_error": "Twenty donors' levels were 0.13 eV from measured ones on average, but the eight deeper than 0.1 eV were 0.3 off and the worst 1.2."}}, "run_times": {"this_property": ["Our DFT code, r²SCAN single point (24 atoms, 25 k-points): 18 s on 4 vCPUs (AMD EPYC).", "Our DFT code, HSE06 single point (24 atoms, 25 k-points): 1.7 min on 32 vCPUs (AMD EPYC).", "Our DFT code, r²SCAN single point with band energies (24 atoms, 32 k-points, bands at 4 k-points): 32 s on 4 vCPUs (AMD EPYC).", "Our DFT code, r²SCAN DFPT Γ-point phonons, permittivity and Born charges with their ground state (24 atoms, 32 k-points, further k-points of its own for the field's response): 3.4 min on 16 vCPUs (AMD EPYC).", "pydefect, finite-size charge corrections, 21 runs: 2 to 6 s each on 4 vCPUs (AMD EPYC), summing to 66 s.", "Its runs, timed or not, include those on the perfect crystal, and the semilocal search for the defect's structures."]}}